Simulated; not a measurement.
{"formula": "BaCaAuBi", "space_group": "F-43m", "property": "Mössbauer parameters", "of": {"nucleus": "197Au"}, "method": {"name": "r²SCAN+rVV10", "program": "dft", "known_error": "In our tests on ten salts, and no alloy, its splittings missed the measured ones by 0.4 mm/s on average, and by as much where they were small."}, "notes": ["The parameters are for atoms at rest. They are calculated with harder PAW data than usual. Velocities are for the γ ray of 77.3 keV.", "The line was fitted to shifts from −1.47 to +2.45 mm/s, so one outside that range may be further off.", "The values leave out spin–orbit coupling.", "The remaining notes are on the crystal's structure and ground state.", "Without spin–orbit coupling, the gap in r²SCAN+rVV10 of a compound of Pb, Bi or Po can be far wider than the real one, as it is in PbTe and Bi₂Te₃.", "With spin–orbit coupling a gap in r²SCAN+rVV10 is usually too narrow, so it needn't be nearer the real one than the gap without."], "structure": {"cell": {"a": 7.942}, "sites": [["Ba", "4a", 0, 0, 0], ["Ca", "4b", 0.5, 0.5, 0.5], ["Au", "4c", 0.25, 0.25, 0.25], ["Bi", "4d", 0.75, 0.75, 0.75]], "relaxed_in": "r²SCAN+rVV10", "starting_structure": "a calculated one from the Alexandria database"}, "values": {"sites": {"Au": {"isomer_shift_mm_per_s": null, "quadrupole_splitting_mm_per_s": 0}}}, "ground_state": {"method": "r²SCAN+rVV10", "program": "dft", "energy_above_hull_meV_per_atom": 84, "magnetic_order": "none"}, "notes_on_the_results": {"notes": ["At Au the isomer shift comes out as +7.43 mm/s.", "By Löwdin's projections, Au's d orbitals hold 9.78 electrons. These counts move charge from anions to cations, so they compare only between sites with like neighbours, and to about 0.03 electron.", "The isomer shift is against a source in Pt, from the density at the nucleus by a straight line that is fitted to the measured shifts of 12 sites. It misses those by nearly a fifth of their range, so the shift isn't given as a value."]}, "run_times": {"this_property": ["r²SCAN+rVV10 single point with electric field gradients (4 atoms, 7×7×7 k-mesh, 800 eV cutoff): 29 s on 4 vCPUs (AMD EPYC).", "r²SCAN+rVV10 single point (4 atoms, 7×7×7 k-mesh): 9 s on 4 vCPUs (AMD EPYC).", "Together these used 2.5 vCPU-minutes."]}}